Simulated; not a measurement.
{"formula": "La2O2(CO3)", "space_group": "Ama2", "property": "orbital make-up of the electronic states", "method": {"name": "r²SCAN, with Löwdin's projections of the states", "program": "our DFT code", "known_error": "In our tests on 61 crystals, our DFT code and VASP agreed within 0.05 eV on a centre and 1 point on a share nine times in ten, but another choice of orbitals often changes a share by 10 to 60% of itself, and typically moves a centre by 0.1 eV, or by 0.3 for an early metal's d and 0.7 for a metal's p."}, "notes": ["Our DFT code projects the states on free atoms' orbitals, made orthogonal by Löwdin's method, and our own script averages over energy, so counts and shares are approximate.", "A shell's centre is the mean energy of the middle 80% of its filled states, over all its element's atoms, and its marks are the means around their 10% and 90% points. Its count includes its share of the bonds, so a formally empty shell has one too.", "What a shell has below the lowest energy that is counted, as in the 2s bands of N, O and F, is left out, so its count can be short.", "Energies are from the valence-band top, and states are counted down to −12 eV. A shell may have gaps between its marks, so its centre is a mean and needn't be a level. Weight in a distant band can pull a mark far out, and the centre too.", "The shares of the highest filled and the lowest empty state are means over any states that are degenerate with them. Those within 0.3 eV can differ, since a flatter band nearby can outweigh that state.", "The rest of the states lies in shells that aren't named, such as most elements' outer s, or in no orbital, as between the atoms. Most metals' empty p shells aren't projected on, so their neighbours' counts and shares take in part of that weight.", "The d shell of La is wide enough to take in part of the neighbours' states, so its weight in the filled states can be too high.", "The f shell of La is empty in the free atom, so its count is mixed in from other states, and its weight in the filled states depends much on the projection.", "r²SCAN puts the empty f levels of La too low, so their share of the lowest empty states can be too high.", "The remaining notes are on the crystal's structure and ground state.", "The gap in r²SCAN is typically 20 to 30% too narrow, by our tests."], "structure": {"cell": {"a": 16.006, "b": 7.002, "c": 4.115}, "sites": [["La", "8c", 0.0953, 0.1672, 0], ["C", "4b", 0.25, 0.0358, 0.3905], ["O", "4b", 0.25, 0.1223, 0.1177], ["O", "8c", 0.0568, 0.3325, 0.5013], ["O", "8c", 0.179, 0.4941, 0.0213]], "relaxed_in": "r²SCAN", "starting_structure": "a calculated one from the Materials Project"}, "values": {"filled_shells": {"La 5d": {"electrons_per_atom": 1.1, "centre_eV": -1.95, "lower_mark_eV": -5.3, "upper_mark_eV": -0.8}, "La 4f": {"electrons_per_atom": 0.2, "centre_eV": -1.04, "lower_mark_eV": -3.1, "upper_mark_eV": -0.4}, "C 2p": {"electrons_per_atom": 1.4, "centre_eV": -6.09, "lower_mark_eV": -6.5, "upper_mark_eV": -5.6}, "O 2p": {"electrons_per_atom": 4.7, "centre_eV": -2.15, "lower_mark_eV": -6.5, "upper_mark_eV": -0.5}}, "shares_within_0.3_eV_of_the_valence_band_top_percent": {"O 2p": 92, "La 5d": 3, "La 4f": 2, "the rest": 4}, "shares_within_0.3_eV_of_the_conduction_band_bottom_percent": {"La 5d": 60, "La 4f": 26, "O 2p": 9, "C 2p": 1, "the rest": 3}, "shares_of_the_highest_filled_state_percent": {"O 2p": 91, "La 4f": 2, "La 5d": 2, "the rest": 4}, "shares_of_the_lowest_empty_state_percent": {"La 5d": 69, "La 4f": 19, "O 2p": 8, "the rest": 3}}, "ground_state": {"method": "r²SCAN", "program": "our DFT code", "energy_above_hull_meV_per_atom": 23, "magnetic_order": "none"}, "notes_on_the_results": {"notes": ["The remaining notes are on the crystal's structure and ground state.", "The crystal lies 23 meV per atom above another structure of this formula, one from the Materials Project in space group C2/c."]}, "run_times": {"this_property": ["Our DFT code, r²SCAN single point with density of states (16 atoms, 147 k-points, 1,024-point k-mesh for the density of states): 50 s on 16 vCPUs (AMD EPYC)."]}}